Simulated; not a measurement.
{"formula": "K3Ce2InS6", "space_group": "C2/m", "property": "relaxed structure and formation energy", "method": {"name": "r²SCAN+rVV10", "program": "dft", "known_error": "On compounds with a large volume per atom in our tests, it missed measured formation enthalpies by 0.06 eV per atom and volumes by 1.7% on average. Its competing phases and elements may have used any of our builds. Put on one zero, their energies agreed within 0.13 meV per atom in nine of ten, but about one magnetic run in fifty ended in another state."}, "notes": ["A learned potential took the relaxation's first steps, and DFT finished it. No distortion of lower symmetry was looked for, except any that an order of spins or orbitals brings, so the crystal may be unstable against one.", "The hull is built from a list of measured and predicted phases of these elements, in the same method. Most of those were relaxed by a learned potential and then loosely by DFT, which in a few left the potential's cell as it was.", "A label such as K1 counts that element's sites, in the structure's order.", "The formation energy is relative to bcc K, fcc Ce, fcc In and orthorhombic S₈.", "Our list of phases has no other structure of this formula, so none was compared.", "r²SCAN leaves the 4f electron of trivalent Ce at the Fermi level, which can make an insulator a metal. A partly filled 4f shell has several states in r²SCAN, and a calculation can end in one that is up to 0.1 eV per atom above the lowest.", "Beside the open 4f shell of trivalent Ce, Eu or Yb, the gap in r²SCAN+rVV10 usually opens at the 4f levels, and was 4 to 8 times too narrow in our tests on five oxides.", "r²SCAN+rVV10 can choose the wrong magnetic order, or give one to a crystal that really has none.", "The moment on Ce is the spin alone, without the orbital moment, which opposes the spin and is usually larger."], "caution": "Some of these results are doubtful; see the notes after them.", "values": {"formation_energy_eV_per_atom": -1.773, "energy_above_hull_meV_per_atom": 44, "cohesive_energy_eV_per_atom": 4.49, "band_gap_eV": 0.39, "gap_is_direct": true, "least_direct_gap_eV": 0.39, "density_g_per_cm3": 3.66, "volume_Å3_per_atom": 26.61, "magnetic_order": "antiferromagnetic", "kind_of_order_is_decided_in_this_method": false, "net_moment_μB_per_formula_unit": 0.0, "dimensions_of_bonding": 3, "is_polar": false, "nearest_neighbours_Å": {"In–S": 2.71, "Ce–S": 2.86, "K–S": 3.15}, "neighbours": {"K1": "6 S (4 at 3.15 and 2 at 3.29 Å) [KS₆ octahedron, angles 76 to 104°]", "K2": "6 S (2 at 3.15, 2 at 3.16 and 2 at 3.27 Å) [KS₆ octahedron, angles 76 to 101°]", "Ce": "6 S at 2.86 Å [CeS₆ octahedron, angles 82 to 95°]", "In": "6 S at 2.71 Å [InS₆ octahedron]", "S1": "1 In at 2.71 Å, 2 Ce at 2.86 Å and 3 K (2 at 3.16 and 1 at 3.29 Å)", "S2": "1 In at 2.71 Å, 2 Ce at 2.86 Å and 3 K (2 at 3.15 and 1 at 3.27 Å)"}, "lowest_mixture_of_other_formulas": [{"formula": "KCeS2", "space_group": "R-3m", "share_of_atoms": 0.667, "formation_energy_eV_per_atom": -2.144, "structure_is_from": "the Materials Project"}, {"formula": "KInS2", "space_group": "C2/c", "share_of_atoms": 0.333, "formation_energy_eV_per_atom": -1.162, "structure_is_from": "the Materials Project"}], "energy_above_that_mixture_meV_per_atom": 44}, "structure": {"cell": {"a": 7.105, "b": 12.311, "c": 7.679, "beta": 108.03}, "sites": [["K", "2a", 0, 0, 0], ["K", "4g", 0, 0.3317, 0], ["Ce", "4h", 0, 0.1665, 0.5], ["In", "2d", 0, 0.5, 0.5], ["S", "4i", 0.2531, 0, 0.707], ["S", "8j", 0.2273, 0.3417, 0.7072]], "relaxed_in": "r²SCAN+rVV10", "before_relaxation": {"source": "a calculated one from the Alexandria database", "space_group": "C2/m", "cell": {"a": 7.22, "b": 12.498, "c": 7.697, "beta": 108.15}, "sites": [["K", "2a", 0, 0, 0], ["K", "4g", 0, 0.3362, 0], ["Ce", "4h", 0, 0.167, 0.5], ["In", "2d", 0, 0.5, 0.5], ["S", "4i", 0.2345, 0, 0.702], ["S", "8j", 0.2342, 0.3335, 0.7032]]}}, "notes_on_the_results": {"notes": ["The lowest orders that were compared lie within 1 meV per magnetic atom of each other, so in this method the crystal would order only below about 10 K, if at all, unless other pairs of spins couple more strongly.", "Through its 6 S, Ce shares edges with 3 Ce and 3 In. Through its 6 S, In shares edges with 6 Ce. That count leaves out K.", "The magnetic order is undecided, since the lowest states are too close to rank with confidence.", "The gap depends on the order: in r²SCAN+rVV10 and on the same k-points, another state, with a net moment of 2.0 μB per formula unit, has a gap that is 0.10 eV narrower.", "The band gap is direct, at a point near k = (0.34, 1, −0.37). The valence bands are as high at Γ, to within 0.01 eV. Here k is in the reciprocal axes of the conventional cell."]}, "run_times": {"relaxation_and_ground_state": ["The learned potential PET-MAD, first guess at the structure, which DFT may not use (12 atoms): 14 s on 4 vCPUs (Intel Xeon).", "r²SCAN+rVV10 single point (12 atoms, 30 k-points, spin-polarised): 35 s on 4 vCPUs (Intel Xeon).", "r²SCAN+rVV10 single point, 2 runs (24 atoms, 18 k-points, spin-polarised, light settings): 16 to 22 s each on 16 vCPUs (Intel Xeon).", "r²SCAN+rVV10 relaxation (12 atoms, 5×5×5 k-mesh, spin-polarised, 8 steps): 4.8 min on 16 vCPUs (Intel Xeon).", "r²SCAN+rVV10 single point, 9 runs (spin-polarised): from 23 s (24 atoms, 18 k-points, light settings) to 2.6 min (12 atoms, 192 k-points) on 16 vCPUs (Intel Xeon), summing to 9.8 min.", "r²SCAN+rVV10 single point, 4 runs (12 atoms, light settings): from 46 s (36 k-points) to 1.9 min (40 k-points, spin-polarised) on 4 vCPUs (Intel Xeon), summing to 6.0 min.", "r²SCAN+rVV10 single point with band energies, 3 runs (12 atoms, 135 k-points, spin-polarised): from 67 s (bands at 20 k-points) to 2.5 min (bands at 130 k-points) on 16 vCPUs (Intel Xeon), summing to 5.0 min.", "Together these used 5.8 vCPU-hours."]}}